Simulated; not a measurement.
{"formula": "Cs5CuPoO2", "space_group": "P4/mmm", "property": "relaxed structure and formation energy", "method": {"name": "r²SCAN+rVV10", "program": "our DFT code", "known_error": "On compounds with a large volume per atom in our tests, it missed measured formation enthalpies by 0.06 eV per atom and volumes by 1.7% on average."}, "notes": ["A learned potential took the relaxation's first steps, and DFT finished it. No distortion of lower symmetry was looked for, except any that an order of spins or orbitals brings, so the crystal may be unstable against one.", "The values with spin–orbit coupling rest on a further run, with no atom moved. All the others leave it out. In our tests on six compounds, our DFT code and VASP differed by 0.01 eV per atom on average in the coupling's effect on the formation energy.", "The hull is built from a list of measured and predicted phases of these elements, in the same method. Most of those were relaxed by a learned potential and then loosely by DFT, which in a few left the potential's cell as it was.", "In our tests the cohesive energies of 22 transition metals missed by 0.4 eV per atom on average, and a compound carries its elements' errors in proportion.", "Without spin–orbit coupling, which lowers free atoms of Tl, Pb, Bi and Po, the cohesive energy is too high.", "The density takes Po's mass number as 209.", "A label such as Cs1 counts that element's sites, in the structure's order.", "The formation energy is relative to bcc Cs, fcc Cu, simple cubic Po and O₂ molecules.", "Our list of phases has no other structure of this formula, so none was compared.", "Nearly all the compounds of Po from which the hull is built are copies of like elements' compounds, so a missing competing phase is likelier than usual.", "r²SCAN binds monovalent Cu in oxides too weakly against divalent Cu and the metal, by about 0.1 eV for each Cu atom in our test against measurement. So it makes Cu₂O unstable against CuO and Cu, though the real one is stable.", "Polonium has no stable isotope, so this crystal is radioactive.", "r²SCAN+rVV10 puts Cu's and Ag's filled d levels too high, so such a compound's gap is typically 0.6 to 1.1 eV too narrow, and can close."], "caution": "Some of these results are doubtful; see the notes after them.", "structure": {"cell": {"a": 5.944, "c": 9.496}, "sites": [["Cs", "1a", 0, 0, 0], ["Cs", "4i", 0, 0.5, 0.278], ["Cu", "1b", 0, 0, 0.5], ["Po", "1c", 0.5, 0.5, 0], ["O", "2g", 0, 0, 0.3122]], "relaxed_in": "r²SCAN+rVV10", "before_relaxation": {"source": "a guess, made by putting other elements into another crystal's structure, with its cell estimated from like compounds, by learned potentials and a fit to DFT's volumes", "space_group": "P4/mmm", "cell": {"a": 5.984, "c": 9.551}, "sites": [["Cs", "1a", 0, 0, 0], ["Cs", "4i", 0, 0.5, 0.2773], ["Cu", "1b", 0, 0, 0.5], ["Po", "1c", 0.5, 0.5, 0], ["O", "2g", 0, 0, 0.3141]]}}, "values": {"formation_energy_eV_per_atom": -1.193, "energy_above_hull_meV_per_atom": 0, "cohesive_energy_eV_per_atom": 2.99, "band_gap_eV": 0.66, "gap_is_direct": false, "least_direct_gap_eV": 0.68, "density_g_per_cm3": 4.8, "volume_Å3_per_atom": 37.27, "magnetic_order": "none", "formation_energy_with_spin_orbit_eV_per_atom": -1.173, "band_gap_with_spin_orbit_eV": 0.64, "least_direct_gap_with_spin_orbit_eV": 0.66, "dimensions_of_bonding": 3, "is_polar": false, "nearest_neighbours_Å": {"Cu–O": 1.78, "Cs–O": 2.96, "Cs–Po": 3.98}, "neighbours": {"Cs1": "2 O at 2.96 Å (180° apart), 8 Cs at 3.98 Å and 4 Po at 4.20 Å", "Cs2": "2 O at 2.99 Å (168° apart), 2 Cu at 3.64 Å, 2 Cs at 3.98 Å and 2 Po at 3.98 Å", "Cu": "2 O at 1.78 Å (180° apart)", "Po": "12 Cs (8 at 3.98 and 4 at 4.20 Å) [cuboctahedron]", "O": "1 Cu at 1.78 Å and 5 Cs (1 at 2.96 and 4 at 2.99 Å) [OCuCs₅ octahedron, angles 84 to 96°]"}, "lowest_mixture_of_other_formulas": [{"formula": "Cs6Po2O", "space_group": "P-3m1", "share_of_atoms": 0.5, "formation_energy_eV_per_atom": -1.206, "structure_is_by_analogy": true}, {"formula": "Cs3CuO2", "space_group": "P2_1/c", "share_of_atoms": 0.333, "formation_energy_eV_per_atom": -1.205, "structure_is_by_analogy": true}, {"formula": "CsCuO", "space_group": "I4/mmm", "share_of_atoms": 0.167, "formation_energy_eV_per_atom": -1.094, "structure_is_by_analogy": true}], "energy_above_that_mixture_meV_per_atom": -6}, "notes_on_the_results": {"notes": ["With a gap as narrow as this crystal's, r²SCAN+rVV10 can put the wrong valley lowest, as it does in Ge.", "The relaxed crystal is itself among the listed phases, one built by analogy with a form of Cs₅CuO₂Te.", "No moments survive from a start with parallel spins.", "The band gap is indirect, from Z to Γ. The least direct gap lies at Γ.", "Spin–orbit coupling changes the gap by at most a third, and on average narrows the direct gaps by under a third of the least one, so the bands are taken not to be inverted by it."]}, "run_times": {"relaxation_and_ground_state": ["The learned potential PET-MAD, first guess at the structure, which DFT may not use (9 atoms): 12 s on 4 vCPUs (Intel Xeon).", "Our DFT code, r²SCAN+rVV10 single point, 3 runs (9 atoms): from 51 s (36 k-points, spin-polarised) to 63 s (128 k-points) on 4 vCPUs (Intel Xeon), summing to 2.8 min.", "Our DFT code, r²SCAN+rVV10 relaxation, 2 runs (9 atoms): 17 s (128 k-points, 2 steps) and 65 s (75 k-points, 8 steps) on 16 vCPUs.", "Our DFT code, r²SCAN+rVV10 single point with band energies (9 atoms, 64 k-points, bands at 63 k-points): 12 s on 16 vCPUs (AMD EPYC).", "Our DFT code, r²SCAN+rVV10 single point with band energies (9 atoms, 64 k-points, bands at 12 k-points): 50 s on 4 vCPUs (Intel Xeon).", "Our DFT code, r²SCAN+rVV10+SOC single point with band energies, 2 runs (9 atoms, 36 k-points): 76 s (bands at 9 k-points) and 4.3 min (with a search for the band edges over many further k-points) on 16 vCPUs (Intel Xeon).", "Together these used 2.2 vCPU-hours."]}}